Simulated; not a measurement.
{"material": "Cd₀.₁₈₇₅Zn₀.₈₁₂₅O/ZnO on ZnO(10−10)", "family": "junctions of wurtzite nitrides and oxides", "design": {"substrate": "ZnO", "face": "10-10", "first": "Cd0.1875Zn0.8125O", "second": "ZnO"}, "junction": "Cd₀.₁₈₇₅Zn₀.₈₁₂₅O/ZnO on ZnO(10−10)", "substrate": "ZnO", "face": "10-10", "method": "VASP. Each layer is strained to the substrate's lattice and relaxed in r²SCAN+rVV10. Its band edges are HSE06's, plus the shift that spin–orbit coupling gives the valence edge in r²SCAN. A superlattice of the two, relaxed in r²SCAN, lines them up. An alloy's conduction edge is the centre of its lowest unfolded valley.", "check_against_measurements": {"summary": "Against ten measured wurtzite junctions, all with GaN or ZnO as one side, changes in the barrier for holes were worse than predicting none. That comes from ScAlN on GaN, which missed a second-hand value (Jin et al., 2020, as quoted by Lonergan et al., 2026) by 0.79 eV. Our DFT code gives the same barrier within 0.01, and the cause is unchecked. Scandium was left out of these rules after that was seen. The other nine missed by 0.07 on average, where their measured barriers average only 0.11 and none is over 0.25, so they miss the bar too. Of four barriers for electrons, two came out at about half the measured value, and one at over twice it. Larger barriers are unchecked, and the gaps weren't scored.", "properties": {"barrier for electrons": {"bar": "missed, with only four measured junctions against the six needed, which were 0.18 eV off on barriers that average 0.33", "least_change_taken_as_resolved": "0.35 eV"}, "barrier for holes": {"bar": "missed, with an error in a change of 0.25 eV, or 0.09 without one junction with scandium, where predicting no change has 0.17 and the bar is half of that", "least_change_taken_as_resolved": "0.35 eV"}}, "failed": {"barrier for holes, counting one junction with scandium, which was then left out of the family": "an error in a change of 0.25 eV, against a bar of 0.09 and 0.17 for predicting no change"}}, "limits": "The atoms are at rest and the interfaces abrupt. Each layer is taken as coherent and uniform, whether or not it could be grown so. This method's gaps are mostly too small, by up to about 0.3 eV in cubic III–V compounds, 0.5 in cubic II–VI ones and 0.9 in ZnO, so it can close a narrow gap that is really open. An alloy's small cell can split its top valence bands without any strain, which lifts its valence edge. The small cell also mixes the valleys, so the conduction edge can lie 0.3 eV above the cell's lowest level, and is then uncertain by about 0.1.", "definition": "A barrier is the step in energy that a carrier meets in passing from the first layer into the second, as the mean of the superlattice's two interfaces. For electrons it is the second layer's conduction edge less the first's, and for holes the first layer's valence edge less the second's.", "barriers_eV": {"HSE06": {"electrons": 0.424, "holes": 0.109}, "HSE06 with spin–orbit coupling": {"electrons": 0.424, "holes": 0.093}}, "alignment_as_calculated": "of type I, with both carriers in the first layer, though its smaller barrier is near enough to zero for the method's error to change the type", "first_layer": {"material": "Cd0.1875Zn0.8125O", "cell": "one special quasirandom structure of 32 atoms", "unstrained_a_by_Vegards_law_A": 3.297, "mean_strain_in_plane_percent": -2.13, "strain_along_growth_axis_percent": 2.67, "mean_tensile_stress_in_plane_GPa": -3.0, "mean_bond_lengths_A": {"Cd–O": 2.157, "Zn–O": 1.972}, "band_gap_eV": {"HSE06": 1.958, "HSE06 with spin–orbit coupling": 1.954}, "HSE06_valleys_above_conduction_edge_eV": {"Γ": [0.0], "U": [4.75, 4.84, 4.75], "M": [5.06, 5.25, 5.06], "K": [6.64]}, "r2SCAN_splitting_of_top_two_valence_bands_by_strain_and_the_cells_low_symmetry_eV": 0.115, "structure_before_relaxing": {"cell_A": [[10.428, 0.0, 0.0], [0.0, 6.456, 0.0], [0.0, -3.228, 5.785]], "symbols": ["Cd", "O", "Zn", "O", "Zn", "O", "Zn", "O", "Cd", "O", "Zn", "O", "Zn", "O", "Cd", "O", "Zn", "O", "Zn", "O", "Zn", "O", "Zn", "O", "Zn", "O", "Zn", "O", "Zn", "O", "Zn", "O"], "positions_A": [[1.304, 0.0, 1.928], [3.259, 0.0, 1.928], [3.91, 1.614, 0.964], [0.652, 1.614, 0.964], [1.304, -1.614, 4.821], [3.259, -1.614, 4.821], [3.91, 0.0, 3.857], [0.652, 0.0, 3.857], [1.304, 3.228, 1.928], [3.259, 3.228, 1.928], [3.91, 4.842, 0.964], [0.652, 4.842, 0.964], [1.304, 1.614, 4.821], [3.259, 1.614, 4.821], [3.91, 3.228, 3.857], [0.652, 3.228, 3.857], [6.518, 0.0, 1.928], [8.473, 0.0, 1.928], [9.124, 1.614, 0.964], [5.866, 1.614, 0.964], [6.518, -1.614, 4.821], [8.473, -1.614, 4.821], [9.124, 0.0, 3.857], [5.866, 0.0, 3.857], [6.518, 3.228, 1.928], [8.473, 3.228, 1.928], [9.124, 4.842, 0.964], [5.866, 4.842, 0.964], [6.518, 1.614, 4.821], [8.473, 1.614, 4.821], [9.124, 3.228, 3.857], [5.866, 3.228, 3.857]]}, "structure_after_relaxing": {"cell_A": [[10.428, 0.0, 0.0], [0.0, 6.456, 0.0], [0.0, -3.228, 5.863]], "symbols": ["Cd", "O", "Zn", "O", "Zn", "O", "Zn", "O", "Cd", "O", "Zn", "O", "Zn", "O", "Cd", "O", "Zn", "O", "Zn", "O", "Zn", "O", "Zn", "O", "Zn", "O", "Zn", "O", "Zn", "O", "Zn", "O"], "positions_A": [[1.358, -0.003, 1.981], [3.551, -0.004, 1.99], [3.997, 1.607, 0.922], [0.493, 1.577, 0.82], [1.223, -1.598, 4.914], [3.204, -1.503, 4.997], [3.912, -0.002, 3.945], [0.591, -0.003, 3.989], [1.232, 3.226, 1.963], [3.414, 3.224, 1.82], [3.998, 4.841, 0.922], [0.494, 4.874, 0.818], [1.222, 1.595, 4.911], [3.203, 1.498, 4.998], [3.908, 3.225, 3.905], [0.616, 3.227, 4.02], [6.459, 0.002, 1.991], [8.441, 0.003, 2.01], [8.988, 1.598, 0.954], [5.972, 1.617, 0.93], [6.528, -1.594, 4.889], [8.481, -1.599, 4.902], [9.055, 0.006, 3.898], [5.889, 0.002, 3.901], [6.551, 3.227, 1.946], [8.53, 3.23, 1.998], [8.988, 4.864, 0.956], [5.973, 4.84, 0.931], [6.528, 1.598, 4.89], [8.482, 1.609, 4.903], [9.052, 3.234, 3.925], [6.089, 3.23, 3.867]]}}, "second_layer": {"material": "ZnO", "cell": "four atoms", "unstrained_a_by_Vegards_law_A": 3.228, "mean_strain_in_plane_percent": 0.0, "strain_along_growth_axis_percent": 0.02, "mean_tensile_stress_in_plane_GPa": 0.0, "mean_bond_lengths_A": {"Zn–O": 1.97}, "band_gap_eV": {"HSE06": 2.49, "HSE06 with spin–orbit coupling": 2.471}, "HSE06_valleys_above_conduction_edge_eV": {"Γ": [-0.0], "U": [4.82, 4.82, 4.82], "M": [5.34, 5.34, 5.34], "K": [6.86]}, "r2SCAN_splitting_of_top_two_valence_bands_eV": 0.036, "structure_before_relaxing": {"cell_A": [[5.214, 0.0, 0.0], [0.0, 3.228, 0.0], [0.0, -1.614, 2.796]], "symbols": ["Zn", "O", "Zn", "O"], "positions_A": [[1.304, 0.0, 1.864], [3.259, 0.0, 1.864], [3.91, 1.614, 0.932], [0.652, 1.614, 0.932]]}, "structure_after_relaxing": {"cell_A": [[5.214, 0.0, 0.0], [0.0, 3.228, 0.0], [0.0, -1.614, 2.796]], "symbols": ["Zn", "O", "Zn", "O"], "positions_A": [[1.293, 0.0, 1.864], [3.269, -0.0, 1.864], [3.9, 1.614, 0.932], [0.662, 1.614, 0.932]]}}, "superlattice_before_relaxing": {"cell_A": [[10.428, 0.0, 0.0], [0.0, 6.456, 0.0], [0.0, 0.0, 22.91]], "symbols": ["Cd", "O", "Zn", "O", "Zn", "O", "Zn", "O", "Cd", "O", "Zn", "O", "Zn", "O", "Cd", "O", "Zn", "O", "Zn", "O", "Zn", "O", "Zn", "O", "Zn", "O", "Zn", "O", "Zn", "O", "Zn", "O", "Cd", "O", "Zn", "O", "Zn", "O", "Zn", "O", "Cd", "O", "Zn", "O", "Zn", "O", "Cd", "O", "Zn", "O", "Zn", "O", "Zn", "O", "Zn", "O", "Zn", "O", "Zn", "O", "Zn", "O", "Zn", "O", "Zn", "O", "Zn", "O", "Zn", "O", "Zn", "O", "Zn", "O", "Zn", "O", "Zn", "O", "Zn", "O", "Zn", "O", "Zn", "O", "Zn", "O", "Zn", "O", "Zn", "O", "Zn", "O", "Zn", "O", "Zn", "O", "Zn", "O", "Zn", "O", "Zn", "O", "Zn", "O", "Zn", "O", "Zn", "O", "Zn", "O", "Zn", "O", "Zn", "O", "Zn", "O", "Zn", "O", "Zn", "O", "Zn", "O", "Zn", "O", "Zn", "O", "Zn", "O"], "positions_A": [[1.358, 6.453, 1.981], [3.551, 6.452, 1.99], [3.997, 1.607, 0.922], [0.493, 1.577, 0.82], [1.223, 4.858, 4.914], [3.204, 4.953, 4.997], [3.912, 6.454, 3.945], [0.591, 6.453, 3.989], [1.232, 3.226, 1.963], [3.414, 3.224, 1.82], [3.998, 4.841, 0.922], [0.494, 4.874, 0.818], [1.222, 1.595, 4.911], [3.203, 1.498, 4.998], [3.908, 3.225, 3.905], [0.616, 3.227, 4.02], [6.459, 0.002, 1.991], [8.441, 0.003, 2.01], [8.988, 1.598, 0.954], [5.972, 1.617, 0.93], [6.528, 4.862, 4.889], [8.481, 4.857, 4.902], [9.055, 0.006, 3.898], [5.889, 0.002, 3.901], [6.551, 3.227, 1.946], [8.53, 3.23, 1.998], [8.988, 4.864, 0.956], [5.973, 4.84, 0.931], [6.528, 1.598, 4.89], [8.482, 1.609, 4.903], [9.052, 3.234, 3.925], [6.089, 3.23, 3.867], [1.358, 3.225, 7.844], [3.551, 3.224, 7.853], [3.997, 4.835, 6.785], [0.493, 4.805, 6.683], [1.223, 1.63, 10.777], [3.204, 1.725, 10.86], [3.912, 3.226, 9.808], [0.591, 3.225, 9.852], [1.232, 6.454, 7.826], [3.414, 6.452, 7.683], [3.998, 1.613, 6.785], [0.494, 1.646, 6.681], [1.222, 4.823, 10.774], [3.203, 4.726, 10.861], [3.908, 6.453, 9.768], [0.616, 6.455, 9.883], [6.459, 3.23, 7.854], [8.441, 3.231, 7.873], [8.988, 4.826, 6.816], [5.972, 4.845, 6.793], [6.528, 1.634, 10.752], [8.481, 1.629, 10.765], [9.055, 3.234, 9.761], [5.889, 3.23, 9.764], [6.551, 6.455, 7.809], [8.53, 0.002, 7.861], [8.988, 1.636, 6.819], [5.973, 1.612, 6.794], [6.528, 4.826, 10.753], [8.482, 4.837, 10.766], [9.052, 0.006, 9.788], [6.089, 0.002, 9.73], [1.293, 0.0, 13.59], [3.269, -0.0, 13.59], [3.9, 1.614, 12.658], [0.662, 1.614, 12.658], [1.293, 4.842, 16.386], [3.269, 4.842, 16.386], [3.9, 6.456, 15.454], [0.662, -0.0, 15.454], [1.293, 3.228, 19.182], [3.269, 3.228, 19.182], [3.9, 4.842, 18.25], [0.662, 4.842, 18.25], [1.293, 1.614, 21.978], [3.269, 1.614, 21.978], [3.9, 3.228, 21.046], [0.662, 3.228, 21.046], [1.293, 3.228, 13.59], [3.269, 3.228, 13.59], [3.9, 4.842, 12.658], [0.662, 4.842, 12.658], [1.293, 1.614, 16.386], [3.269, 1.614, 16.386], [3.9, 3.228, 15.454], [0.662, 3.228, 15.454], [1.293, 0.0, 19.182], [3.269, -0.0, 19.182], [3.9, 1.614, 18.25], [0.662, 1.614, 18.25], [1.293, 4.842, 21.978], [3.269, 4.842, 21.978], [3.9, 6.456, 21.046], [0.662, -0.0, 21.046], [6.507, 0.0, 13.59], [8.483, -0.0, 13.59], [9.114, 1.614, 12.658], [5.876, 1.614, 12.658], [6.507, 4.842, 16.386], [8.483, 4.842, 16.386], [9.114, 6.456, 15.454], [5.876, -0.0, 15.454], [6.507, 3.228, 19.182], [8.483, 3.228, 19.182], [9.114, 4.842, 18.25], [5.876, 4.842, 18.25], [6.507, 1.614, 21.978], [8.483, 1.614, 21.978], [9.114, 3.228, 21.046], [5.876, 3.228, 21.046], [6.507, 3.228, 13.59], [8.483, 3.228, 13.59], [9.114, 4.842, 12.658], [5.876, 4.842, 12.658], [6.507, 1.614, 16.386], [8.483, 1.614, 16.386], [9.114, 3.228, 15.454], [5.876, 3.228, 15.454], [6.507, 0.0, 19.182], [8.483, -0.0, 19.182], [9.114, 1.614, 18.25], [5.876, 1.614, 18.25], [6.507, 4.842, 21.978], [8.483, 4.842, 21.978], [9.114, 6.456, 21.046], [5.876, -0.0, 21.046]]}, "superlattice_after_relaxing": {"cell_A": [[10.428, 0.0, 0.0], [0.0, 6.456, 0.0], [0.0, 0.0, 22.91]], "symbols": ["Cd", "O", "Zn", "O", "Zn", "O", "Zn", "O", "Cd", "O", "Zn", "O", "Zn", "O", "Cd", "O", "Zn", "O", "Zn", "O", "Zn", "O", "Zn", "O", "Zn", "O", "Zn", "O", "Zn", "O", "Zn", "O", "Cd", "O", "Zn", "O", "Zn", "O", "Zn", "O", "Cd", "O", "Zn", "O", "Zn", "O", "Cd", "O", "Zn", "O", "Zn", "O", "Zn", "O", "Zn", "O", "Zn", "O", "Zn", "O", "Zn", "O", "Zn", "O", "Zn", "O", "Zn", "O", "Zn", "O", "Zn", "O", "Zn", "O", "Zn", "O", "Zn", "O", "Zn", "O", "Zn", "O", "Zn", "O", "Zn", "O", "Zn", "O", "Zn", "O", "Zn", "O", "Zn", "O", "Zn", "O", "Zn", "O", "Zn", "O", "Zn", "O", "Zn", "O", "Zn", "O", "Zn", "O", "Zn", "O", "Zn", "O", "Zn", "O", "Zn", "O", "Zn", "O", "Zn", "O", "Zn", "O", "Zn", "O", "Zn", "O", "Zn", "O"], "positions_A": [[1.333, 6.454, 1.966], [3.523, 6.454, 2.009], [4.002, 1.583, 0.92], [0.51, 1.576, 0.754], [1.231, 4.86, 4.933], [3.21, 4.938, 4.987], [3.911, 6.451, 3.951], [0.602, 6.454, 3.995], [1.202, 3.226, 1.94], [3.388, 3.226, 1.759], [4.003, 4.869, 0.92], [0.511, 4.877, 0.755], [1.231, 1.592, 4.933], [3.21, 1.507, 4.987], [3.887, 3.222, 3.85], [0.637, 3.226, 4.02], [6.482, -0.003, 2.039], [8.471, -0.001, 2.04], [9.004, 1.59, 0.986], [5.976, 1.611, 1.007], [6.527, 4.855, 4.907], [8.486, 4.849, 4.913], [9.065, 0.002, 3.928], [5.891, -0.002, 3.933], [6.563, 3.225, 1.99], [8.552, 3.227, 2.02], [9.004, 4.865, 0.986], [5.976, 4.839, 1.007], [6.527, 1.596, 4.907], [8.486, 1.609, 4.913], [9.071, 3.229, 3.945], [6.073, 3.226, 3.899], [1.352, 3.225, 7.904], [3.542, 3.219, 7.839], [3.983, 4.835, 6.782], [0.516, 4.81, 6.715], [1.235, 1.641, 10.858], [3.202, 1.745, 10.828], [3.94, 3.226, 9.784], [0.584, 3.229, 9.926], [1.223, 6.452, 7.902], [3.403, 6.447, 7.7], [3.983, 1.601, 6.783], [0.516, 1.64, 6.715], [1.236, 4.817, 10.858], [3.202, 4.708, 10.827], [3.93, 6.455, 9.789], [0.616, 6.457, 9.981], [6.46, 3.223, 7.836], [8.449, 3.227, 7.858], [9.005, 4.821, 6.818], [5.963, 4.844, 6.802], [6.544, 1.635, 10.732], [8.507, 1.629, 10.742], [9.055, 3.232, 9.735], [5.916, 3.228, 9.741], [6.555, 6.451, 7.801], [8.54, -0.001, 7.852], [9.005, 1.633, 6.819], [5.962, 1.604, 6.802], [6.543, 4.822, 10.732], [8.506, 4.835, 10.741], [9.055, 0.004, 9.77], [6.112, 0.001, 9.718], [1.296, 0.003, 13.602], [3.277, 0.002, 13.566], [3.891, 1.641, 12.661], [0.64, 1.621, 12.718], [1.29, 4.846, 16.37], [3.269, 4.852, 16.387], [3.9, 6.459, 15.44], [0.653, 0.003, 15.454], [1.293, 3.229, 19.134], [3.274, 3.229, 19.192], [3.906, 4.84, 18.249], [0.65, 4.84, 18.22], [1.289, 1.605, 21.902], [3.275, 1.595, 22.002], [3.884, 3.227, 21.067], [0.666, 3.227, 20.985], [1.292, 3.231, 13.619], [3.266, 3.23, 13.627], [3.891, 4.818, 12.661], [0.64, 4.841, 12.717], [1.29, 1.615, 16.37], [3.269, 1.609, 16.387], [3.906, 3.231, 15.478], [0.646, 3.231, 15.467], [1.29, 0.001, 19.124], [3.27, 0.001, 19.17], [3.906, 1.619, 18.249], [0.65, 1.618, 18.22], [1.289, 4.849, 21.902], [3.275, 4.859, 22.003], [3.894, 6.455, 21.027], [0.658, -0.001, 20.967], [6.493, 0.003, 13.545], [8.464, 0.006, 13.554], [9.098, 1.624, 12.618], [5.87, 1.62, 12.585], [6.506, 4.849, 16.373], [8.478, 4.85, 16.372], [9.105, 6.461, 15.422], [5.875, 0.003, 15.419], [6.507, 3.229, 19.198], [8.48, 3.23, 19.198], [9.103, 4.843, 18.246], [5.881, 4.841, 18.245], [6.501, 1.611, 22.002], [8.46, 1.612, 21.997], [9.119, 3.228, 21.076], [5.86, 3.227, 21.069], [6.494, 3.231, 13.557], [8.463, 3.234, 13.563], [9.098, 4.844, 12.618], [5.869, 4.843, 12.585], [6.506, 1.613, 16.373], [8.479, 1.616, 16.372], [9.1, 3.233, 15.431], [5.88, 3.231, 15.43], [6.509, 0.001, 19.19], [8.48, 0.003, 19.188], [9.103, 1.619, 18.246], [5.881, 1.616, 18.245], [6.501, 4.842, 22.002], [8.46, 4.844, 21.997], [9.116, 6.456, 21.065], [5.867, -0.002, 21.061]]}, "run_times": ["r²SCAN+rVV10 relaxation of a strained layer in VASP, 2 runs (4 to 32 atoms): 126 to 1,501 s each on 16 vCPUs (AMD EPYC).", "r²SCAN and HSE06 levels of a strained layer in VASP, 2 runs (4 to 32 atoms): 204 to 3,056 s each on 16 vCPUs (AMD EPYC, Intel Xeon).", "r²SCAN levels of a strained layer, without and with spin–orbit coupling, in VASP, 2 runs (4 to 32 atoms): 68 to 720 s each on 16 vCPUs (AMD EPYC).", "r²SCAN relaxation of the superlattice in VASP (128 atoms): 2,165 s on 60 vCPUs (Intel Xeon)."]}